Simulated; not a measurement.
{"step": "CH3C* → CH2C* + H*", "face": "Mo₃Si(110)", "about": "Part of a network of reactions for the thermal atomic layer deposition of Mo3Si on itself. The slab was cut from the crystal at rev-vdW-DF2's lattice (a = 4.891 Å), and is 6.7 Å thick, with its lowest 44% of atoms held and Si outermost. In rev-vdW-DF2 it had the lowest surface energy of 15 endings of 5 low-index faces that aren't polar, each in its smallest cell, at chemical potentials midway between those of the film's equilibria with its two neighbouring solids. In rev-vdW-DF2's tests of this slab with Cl, CO and an adatom, a finer k-mesh than the energies' moved an energy of adsorption by up to 0.008 eV (0.5%), a wider cell (where the site was the same) by 0.005 eV (0.3%), and more held layers by 0.05 eV (3.1%), where the percentages are of those energies' mean size.", "method": "Plane-wave PAW DFT in our DFT code. rev-vdW-DF2 made the structures and vibrations, from starts that learned potentials proposed, and r²SCAN+rVV10, optB88-vdW and RPBE are single points on those structures. optB88-vdW is close kin to rev-vdW-DF2, so their agreement shows little, and RPBE has no dispersion, so it binds large fragments too weakly. A star marks what is adsorbed. Each fragment is alone in its cell on a clean face, where a film that grows is crowded and rough. Energies are electronic, with no zero-point energy unless they say so. The slab is Mo48Si24, with its lowest 32 atoms held, in a cell of 1.35 nm² by 22.5 Å, with a dipole correction. Its k-mesh is 2×2 shifted for structures and 3×3 shifted for energies, which are extrapolated from a Gaussian smearing of 0.2 eV. Each energy had a search for lower electronic states. rev-vdW-DF2's also tested for a magnet, and the other methods have spin only where it found one. Wavenumbers are with the slab held still, so by the reduced mass the stretch of a bond to one of its atoms is too low, by up to about half where that atom is much the lighter. Reactants and products are each at their lowest found, and apart, from runs that aren't among those timed here. Atoms count as bonded within 1.22 times the sum of their covalent radii plus 0.1 Å, and hollows of different stacking aren't told apart.", "search": "The learned potential PET-MAD began 18 scans and 40 guesses with the bonds half made, and refined the lowest, which it also tried at 24 other places. Another learned potential climbed from 32 copies of the lowest tops. DFT tried 2 of the lowest paths, and a lower one may exist. Moves between sites and conformers are taken to be faster than the step. One calculator jumped between all these structures, which is the likely cause of any warning on its trajectory's energy.", "known_errors": ["Against 15 barriers of small molecules on Ru, Rh, Ir and NiAl, derived from measurements (three are those of functionals that match molecular beams, one of them RPBE), the mean absolute error was 0.41 eV (46% of the mean size) in rev-vdW-DF2, 0.50 (55%) in r²SCAN+rVV10, 0.35 (39%) in optB88-vdW and 0.16 (18%) in RPBE. On average rev-vdW-DF2 put the 7 from the gas 0.56 eV (77%) too low, the 5 splittings on the surface 0.29 eV (31%) too low and the 3 recombinations 0.28 eV (22%) too high. In rev-vdW-DF2, 29 differences between them of over 0.2 eV (0.87 on average) were 58% off, and 86% had the right sign. So rev-vdW-DF2 missed our pass mark (0.2 eV and 25%, with differences under 50% off and 85% right in sign). RPBE met it. Trends between faces are barely tested. No measured case had a halogen, a precursor or a large ligand, or was on Mo or a silicide.", "A random 162 steps were searched again on PET-MAD alone, about three times as hard and from another seed. In rev-vdW-DF2 its top was over 0.1 eV lower (about 14% of a typical barrier) in 24, and that much higher in 11. Only 10 of the lower ones were converged saddles that lead to the products, and those were at most 0.5 eV lower.", "As a test of the program alone, VASP made r²SCAN+rVV10 single points on the same structures for 1099 steps of smaller fragments without spin. Its barriers differed from our DFT code's by a mean 0.004 eV (0.6% of their mean size), and by at most 0.03."], "outcome": "The top is a saddle that was converged on DFT's forces, with a negative curvature along its mode. DFT relaxations from its two sides gave the structures before and after it. Those could stop at 0.05 eV/Å, so either may be a shelf and no true minimum.", "top_above_the_reactants_eV": {"rev-vdW-DF2": 0.55, "r²SCAN+rVV10": 0.56, "optB88-vdW": 0.61, "RPBE": 0.7, "range": "0.15 eV, 25% of their mean size (0.06 eV without RPBE)"}, "reaction_energy_eV": {"rev-vdW-DF2": 0.27, "r²SCAN+rVV10": 0.27, "optB88-vdW": 0.32, "RPBE": 0.46, "range": "0.19 eV, 58% of their mean size (0.05 eV without RPBE)", "signs": "agree"}, "rates": {"about": "By transition-state theory, at kT/h over the highest in free energy of the top and the two sides, with no tunnelling, diffusion or count of equivalent paths. Where two fragments meet, a constant is per site, and is to be multiplied by both coverages. The adsorbate's atoms vibrate harmonically on a rigid slab, with imaginary modes and those under 50 cm⁻¹ raised to that, which understates the entropy of what is loosely bound.", "°C": [200, 300, 400], "forward": {"rev-vdW-DF2_zero_point_change_to_the_top_eV": -0.12, "rev-vdW-DF2_prefactor_over_the_top_at_300_°C_per_s": "1.4e+12", "log10_rate_constant_per_s": {"rev-vdW-DF2": [7.5, 8.3, 8.9], "r²SCAN+rVV10": [7.4, 8.2, 8.8], "optB88-vdW": [6.9, 7.8, 8.5], "RPBE": [5.9, 7.0, 7.8], "range": [1.6, 1.3, 1.1], "range_without_RPBE": [0.6, 0.5, 0.4]}}, "backward": {"rev-vdW-DF2_zero_point_change_to_the_top_eV": -0.03, "rev-vdW-DF2_prefactor_over_the_top_at_300_°C_per_s": "8.8e+12", "log10_rate_constant_per_s": {"rev-vdW-DF2": [10.2, 10.7, 11.1], "r²SCAN+rVV10": [10.1, 10.7, 11.0], "optB88-vdW": [10.1, 10.7, 11.1], "RPBE": [10.6, 11.1, 11.4], "range": [0.5, 0.4, 0.4], "range_without_RPBE": [0.1, 0.0, 0.1]}}}, "in_rev-vdW-DF2": {"apart": {"CH3C*": "C to 2 Mo and 1 Si", "CH2C*": "C to 2 Mo and 1 Si; C to 1 Mo", "H*": "H to 3 Mo"}, "along_the_path": {"before": {"eV_against_the_top_on_the_structures_mesh": -0.25, "parting_C2–H3_Å": 1.17, "bonded": "C to 2 Mo and 1 Si; C to 1 Mo; H to 1 Mo"}, "top": {"eV_against_the_top_on_the_structures_mesh": 0.0, "parting_C2–H3_Å": 1.65, "bonded": "C to 2 Mo and 1 Si; C to 1 Mo; H to 1 Mo"}, "after": {"eV_against_the_top_on_the_structures_mesh": -0.13, "parting_C2–H3_Å": 2.27, "bonded": "C to 2 Mo and 1 Si; C to 1 Mo; H to 1 Mo and 1 Si"}}, "at_the_top": {"bonds_to_the_slab_Å": {"C1–Si(s)": [1.85], "C1–Mo(s)": [2.16, 2.23], "C2–Mo(s)": [2.39], "H3–Mo(s)": [1.81]}, "own_bonds_Å": {"C1–C2": 1.43, "C2–H4": 1.1, "C2–H5": 1.1}, "bader_charge_e": -1.36, "bader_charges_e": {"C1": -1.17, "C2": -0.11, "H3": -0.17, "H4": 0.04, "H5": 0.04}, "work_function_eV": {"clean": 4.7, "with_it": 4.5}, "d_band_centre_of_the_bonded_atoms_when_clean_eV": -0.28, "largest_move_of_a_slab_atom_Å": 0.18, "wavenumbers_cm-1": "816i 219 270 388 447 519 526 893 1033 1056 1223 1422 1608 2964 3039", "structure_Å": "C1 0.00 0.00 1.00; C2 1.05 -0.40 1.87; H3 2.45 -0.85 1.14; H4 0.97 -1.36 2.41; H5 1.58 0.38 2.44; Mo(s) -1.39 -0.75 -0.47; Mo(s) 1.62 -0.53 -0.44; Si(s) -0.02 1.58 0.02"}}, "run_times": ["a search for a fragment's poses with the learned potential PET-MAD (77 atoms): 200 s on 16 vCPUs (Intel Xeon).", "a search for a step's saddles with the learned potential PET-MAD (77 atoms): 836 s on 16 vCPUs (AMD EPYC).", "rev-vdW-DF2 search for a saddle and its ends in our DFT code, with the learned potential PET-MAD choosing the steps (77 atoms): 361 s on 16 vCPUs (AMD EPYC).", "rev-vdW-DF2 relaxation of a slab in our DFT code (72 atoms): 31 s on 16 vCPUs (AMD EPYC).", "rev-vdW-DF2 single point on a slab in our DFT code, with a search for lower electronic states, 3 runs (72 to 77 atoms): 19 to 331 s each on 16 vCPUs (AMD EPYC).", "r²SCAN+rVV10 single point on a slab in our DFT code, with a search for lower electronic states, 2 runs (72 to 77 atoms): 95 to 138 s each on 16 vCPUs (AMD EPYC).", "optB88-vdW single point on a slab in our DFT code, with a search for lower electronic states, 2 runs (72 to 77 atoms): 30 to 72 s each on 16 vCPUs (AMD EPYC, Intel Xeon).", "RPBE single point on a slab in our DFT code, with a search for lower electronic states, 2 runs (72 to 77 atoms): 39 to 52 s each on 16 vCPUs (AMD EPYC, Intel Xeon).", "searches for saddles and their ends with a learned potential, and not DFT (77 atoms): 23 s on one shared H100.", "rev-vdW-DF2 force constants of an adsorbate by finite differences in our DFT code (77 atoms): 1,664 s on 16 vCPUs (Intel Xeon)."]}